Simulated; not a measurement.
{"formula": "Ba2ZrS4", "space_group": "I4/mmm", "property": "relaxed structure and ground state", "method": {"name": "r²SCANh", "program": "dft", "in_general": "The crystal is relaxed with density functional theory in a plane-wave PAW code, using r²SCANh, a hybrid of r²SCAN with a tenth of exact exchange, with spin. DFT starts from a learned potential's guess (PET-MAD or PET-OMat) where that lies near the starting structure, and from the starting structure too where the guess goes far. A few collinear magnetic orders are tried wherever a moment survives, and the relaxation keeps the starting symmetry unless such an order lowers it. All this is at 0 K, for perfectly ordered crystals, without zero-point energy, spin–orbit coupling, a Hubbard U or long-range dispersion forces. Here r²SCAN relaxes each crystal first and searches its magnetic orders. r²SCANh then relaxes it again on a coarser k-mesh, and its energy is corrected to the usual mesh by the change that r²SCAN shows between the two. That leaves an error of about 2 meV per atom in an insulator, and up to 20 in a metal. Where both functionals give a crystal no moments and a gap of over 0.15 eV, and r²SCAN shows that the coarser mesh displaces its structure, that is corrected in the same way."}, "values": {"volume_Å3_per_atom": 27.94, "density_g_per_cm3": 4.19, "formation_energy_eV_per_atom": -2.272, "band_gap_eV": 1.45, "least_direct_gap_eV": 1.62, "magnetic_order": "none"}, "structure": {"cell": {"a": 4.977, "c": 15.796}, "sites": [["Ba", "4e", 0, 0, 0.3581], ["Zr", "2a", 0, 0, 0], ["S", "4c", 0, 0.5, 0], ["S", "4e", 0, 0, 0.1631]], "relaxed_in": "r²SCANh", "starting_structure": "a calculated one from the Materials Project", "before_relaxation": {"space_group": "I4/mmm", "cell": {"a": 4.989, "c": 15.881}, "sites": [["Ba", "4e", 0, 0, 0.3582], ["Zr", "2a", 0, 0, 0], ["S", "4c", 0, 0.5, 0], ["S", "4e", 0, 0, 0.1627]]}}, "notes_on_the_results": {"notes": ["Relaxed Ba₂ZrS₄: space group I4/mmm, 7 atoms in the primitive cell, 27.94 Å³ per atom, 4.19 g/cm³", "Neighbours: Ba has 9 S (1 at 3.08, 4 at 3.35 and 4 at 3.53 Å). Zr has 6 S (4 at 2.49 and 2 at 2.58 Å) [ZrS₆ octahedron]. S1 has 2 Zr at 2.49 Å (180° apart) and 4 Ba at 3.35 Å. S2 has 1 Zr at 2.58 Å and 5 Ba (1 at 3.08 and 4 at 3.53 Å).", "Formation energy: −2.272 eV per atom, from bcc Ba (space group Im-3m), ω-Zr (space group P6/mmm; r²SCANh puts this form 13 meV per atom lower than hcp Zr) and orthorhombic S₈ (space group Fddd).", "Magnetism: no moments.", "r²SCAN had relaxed the crystal to 28.05 Å³ per atom.", "Band gap (r²SCANh): 1.45 eV, indirect, from the zone-boundary point k = (0.5, 0.5, 0) to Γ. The least direct gap is 1.62 eV, at Γ. On this structure r²SCAN's gap is 0.92 eV, and its least direct gap is 1.08 eV. Here k is in the reciprocal axes of the conventional cell."]}, "run_times": {"this_calculation": ["r²SCAN single point, 5 runs (7 atoms): from 5 s (75 k-points, spin-polarised) to 7 s (256 k-points) on 4 vCPUs (AMD EPYC), summing to 28 s.", "r²SCAN relaxation (7 atoms, 100 k-points, 5 steps): 7 s on 4 vCPUs (AMD EPYC).", "r²SCANh relaxation (7 atoms, 75 k-points, 4 steps): 35 s on 16 vCPUs (AMD EPYC).", "r²SCAN single point with band energies, 2 runs (7 atoms, 147 k-points): 8 s (bands at 65 k-points) and 8 s (bands at 7 k-points) on 4 vCPUs.", "r²SCANh single point (7 atoms, 72 k-points): 7 s on 16 vCPUs (AMD EPYC).", "r²SCANh single point with band energies (7 atoms, 72 k-points, bands at 1 k-point): 10 s on 16 vCPUs (AMD EPYC).", "Together these used 17 vCPU-minutes."]}}